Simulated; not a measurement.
{"formula": "La2NiAs2", "space_group": "P6_3/mmc", "property": "Bader charges", "method": {"name": "r²SCAN, with Bader's analysis of the density", "program": "our DFT code", "known_error": "In our tests on over 100 crystals, our DFT code's and VASP's mean charges of an element differed by 0.01 e in the median, and by about 0.3 e at most, in perchlorates, where our DFT code's match a calculation with all the electrons."}, "notes": ["Sites are numbered by element in the order of the structure's list, and are given only where an element's atoms differ by 0.05 e or more.", "A Bader charge is not an oxidation state: in a salt it's usually smaller, and in an alloy it also counts how the atoms share the space.", "Our own script averages the atoms' charges, and gives any maximum of the density on a bond between two like atoms of a non-metal or metalloid to those atoms.", "Electrons between the atoms, as in an electride, count as an atom's unless the density has a maximum there."], "structure": {"cell": {"a": 4.25, "c": 15.379}, "sites": [["La", "4f", "1/3", "2/3", 0.6191], ["Ni", "2b", 0, 0, 0.25], ["As", "2a", 0, 0, 0], ["As", "2c", "1/3", "2/3", 0.25]], "relaxed_in": "r²SCAN", "starting_structure": "a calculated one from the Alexandria database"}, "values": {"mean_charges_e": {"La": 1.62, "Ni": -0.35, "As": -1.44}, "charges_of_unlike_sites_e": {"As1": -1.67, "As2": -1.21}, "mean_basin_volumes_Å3": {"La": 22.2, "Ni": 16.5, "As": 29.7}}, "ground_state": {"method": "r²SCAN", "program": "our DFT code", "energy_above_hull_meV_per_atom": 49, "magnetic_order": "none"}, "run_times": {"this_property": ["Our DFT code, r²SCAN single point with Bader charges (10 atoms, 576 k-points): 39 s on 4 vCPUs (AMD EPYC)."]}}